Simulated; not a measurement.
{"formula": "Tl2MnBr3Cl", "space_group": "Immm", "property": "magnetic ground state among collinear orders", "method": {"name": "r²SCAN+U+rVV10 (U = 1.7 eV on Mn)", "program": "dft", "known_error": "On oxides and halides with a U in our tests, it told rightly whether a magnet has a net moment or is an antiferromagnet in 158 of 184, missed measured ordered moments by 0.3 μB on average, and gave an order to 10 of 11 that really have none. Its competing phases and elements may have used any of our builds. Put on one zero, their energies agreed within 0.13 meV per atom in nine of ten, but about one magnetic run in fifty ended in another state."}, "notes": ["The moments are spins alone, and a site's is that within a sphere whose radius is about 0.4 of its atom's shortest bond.", "The values with spin–orbit coupling rest on a further run, with no atom moved and the spins started along c. All the others leave it out.", "In our tests on five chlorides and bromides, the gap in r²SCAN with a U was up to 1.5 eV too narrow.", "With spin–orbit coupling a gap in r²SCAN+U+rVV10 is usually too narrow, so it needn't be nearer the real one than the gap without."], "caution": "Some of these results are doubtful; see the notes after them.", "values": {"magnetic_order": "antiferromagnetic", "kind_of_order_is_decided_in_this_method": true, "net_moment_μB_per_formula_unit": 0.0, "site_moments_μB": {"Mn": [4.4, -4.4]}, "with_spin_orbit": {"sizes_of_spin_moments_μB": {"Mn": 4.4}}, "without_it_on_the_same_k_points": {"sizes_of_spin_moments_μB": {"Mn": 4.4}}, "list_of_orders": [{"order": "the ground state's order (spins opposed in all of the Mn–Mn pairs at 4.94 Å, all at 5.24 Å and half at 9.02 Å)", "energy_meV_per_magnetic_atom": -33}, {"order": "spins opposed in none of the Mn–Mn pairs at 4.94 Å, all at 5.24 Å and half at 9.02 Å", "energy_meV_per_magnetic_atom": -19.7}, {"order": "spins opposed in all of the Mn–Mn pairs at 4.94 Å, none at 5.24 Å and half at 9.02 Å", "energy_meV_per_magnetic_atom": -17.4}, {"order": "spins opposed in none of the Mn–Mn pairs at 4.94 Å, none at 5.24 Å and all at 9.02 Å", "energy_meV_per_magnetic_atom": 0.0}, {"order": "parallel spins", "energy_meV_per_magnetic_atom": 0}]}, "structure": {"cell": {"a": 4.932, "b": 5.235, "c": 16.539}, "sites": [["Tl", "4i", 0, 0, 0.3582], ["Mn", "2a", 0, 0, 0], ["Br", "2d", 0.5, 0, 0.5], ["Br", "4i", 0, 0, 0.1633], ["Cl", "2b", 0, 0.5, 0.5]], "relaxed_in": "r²SCAN+U+rVV10 (U = 1.7 eV on Mn)", "starting_structure": "a calculated one from the Alexandria database"}, "ground_state": {"method": "r²SCAN+U+rVV10", "program": "dft", "energy_above_hull_meV_per_atom": 30}, "notes_on_the_results": {"notes": ["By their coarse meshes of k-points, the list's energies can be several meV off.", "Spins are opposed in all of the Mn–Mn pairs at 4.93 Å and in all at 5.24 Å. The spins form alternating (110) layers, 3.6 Å apart. The pairs that Br or Cl bridges at over 140° are Mn–Cl–Mn at 4.93 Å (180°), all opposed; and Mn–Br–Mn at 5.24 Å (180°), all opposed.", "This is the lowest state found from five collinear starts. The list's distances and energies, per Mn, are from rougher runs with fewer k-points, on the structure relaxed from parallel spins. With the two compared states relaxed and with the full k-points, this state lies 33 meV per Mn below parallel spins."]}}